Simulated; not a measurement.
{"formula": "FeWO4", "space_group": "P2/c", "property": "relaxed structure and ground state", "method": {"name": "PBE0", "program": "dft", "in_general": "The crystal is relaxed with density functional theory in a plane-wave PAW code, using PBE0, a hybrid functional with a quarter of exact exchange, with spin. DFT starts from a learned potential's guess (PET-MAD or PET-OMat) where that lies near the starting structure, and from the starting structure too where the guess goes far. A few collinear magnetic orders are tried wherever a moment survives, and the relaxation keeps the starting symmetry unless such an order lowers it. All this is at 0 K, for perfectly ordered crystals, without zero-point energy, spin–orbit coupling, a Hubbard U or long-range dispersion forces. Here r²SCAN relaxes each crystal first and searches its magnetic orders. PBE0 then relaxes it again on a coarser k-mesh, and its energy is corrected to the usual mesh by the change that r²SCAN shows between the two. In HSE06, where we tested it, that leaves an error of about 2 meV per atom in an insulator, and up to 20 in a metal. Where both functionals give a crystal no moments and a gap of over 0.15 eV, and r²SCAN shows that the coarser mesh displaces its structure, that is corrected in the same way."}, "values": {"volume_Å3_per_atom": 11.26, "density_g_per_cm3": 7.47, "formation_energy_eV_per_atom": -2.017, "band_gap_eV": 3.17, "least_direct_gap_eV": 3.22, "magnetic_order": "antiferromagnetic", "net_spin_moment_μB_per_formula_unit": 0.0, "largest_atomic_spin_moment_μB": 3.43}, "structure": {"cell": {"a": 4.752, "b": 5.724, "c": 4.966, "beta": 89.76}, "sites": [["Fe", "2e", 0, 0.1708, 0.25], ["W", "2f", 0.5, 0.6796, 0.25], ["O", "4g", 0.2475, 0.1269, 0.6075], ["O", "4g", 0.2881, 0.3931, 0.0656]], "relaxed_in": "PBE0", "starting_structure": "a measured one from the Crystallography Open Database", "before_relaxation": {"space_group": "P2/c", "cell": {"a": 4.73, "b": 5.703, "c": 4.952, "beta": 90}, "sites": [["Fe", "2e", 0, 0.1744, 0.25], ["W", "2f", 0.5, 0.6799, 0.25], ["O", "4g", 0.2462, 0.1256, 0.6096], ["O", "4g", 0.2841, 0.395, 0.066]]}}, "measured": ["Measured at an unlisted temperature: a = 4.730 Å, b = 5.703 Å, c = 4.952 Å and β = 90.00° (Zeitschrift für Kristallographie 124, 192, 1967; COD 9008124). The relaxed volume is 1.1% larger. In the measured cell, the relaxed fractional coordinates put every atom within 0.03 Å of its measured place."], "notes_on_the_results": {"notes": ["Relaxed FeWO₄: space group P2/c, 12 atoms in the primitive cell, 11.26 Å³ per atom, 7.47 g/cm³", "Neighbours: Fe has 6 O (2 at 2.08, 2 at 2.15 and 2 at 2.19 Å) [FeO₆ octahedron, angles 78 to 105°]. W has 6 O (2 at 1.78, 2 at 1.91 and 2 at 2.13 Å) [WO₆ octahedron, uneven bonds, angles 74 to 103°]. O1 has 1 W at 1.78 Å and 2 Fe at 2.15 and 2.19 Å. O2 has 2 W at 1.91 and 2.13 Å and 1 Fe at 2.08 Å. The shortest Fe–Fe distance is 3.16 Å, W–W 3.22 Å and Fe–W 3.53 Å.", "Formation energy: −2.017 eV per atom, from ferromagnetic bcc Fe (space group Im-3m), bcc W (space group Im-3m) and O₂ molecules.", "Magnetism: antiferromagnetic, with no net moment. Spins are opposed in half of the Fe–Fe pairs at 3.16 Å and in half at 4.51 Å. The spins form (101) layers 1.7 Å apart, two up and two down. The moments within atomic spheres, whose radii are about 0.4 of each atom's shortest bond and so grow with it, are Fe ±3.43 μB. r²SCAN searched the magnetic orders from 13 collinear starts, and its best with opposed spins was then relaxed in PBE0, as were parallel spins. In PBE0 it lies 7.5 meV per Fe below them. In r²SCAN itself, the best order with opposed spins lies 14.1 meV per Fe below parallel spins. The parallel state has little or no gap there.", "This order strains the crystal by up to 2.2% and shifts atoms by up to 0.05 Å, which is averaged out in the structure above. Before that averaging, Fe has 6 O at 2.02 to 2.25 Å.", "r²SCAN had relaxed the crystal to 11.02 Å³ per atom.", "Band gap (PBE0): 3.17 eV, indirect. The least direct gap is 3.22 eV. That is in the zone of the magnetic cell, which is twice as large as the crystal's primitive cell and folds its bands. On this structure r²SCAN's gap is 0.69 eV, and its least direct gap is 0.72 eV."]}, "run_times": {"this_calculation": ["r²SCAN single point, 8 runs (12 atoms): from 12 s (150 k-points, light settings) to 65 s (150 k-points, spin-polarised, light settings) on 4 vCPUs (Intel Xeon), summing to 5.9 min.", "r²SCAN single point, 19 runs (spin-polarised): from 8 s (24 atoms, 72 k-points, light settings) to 2.6 min (24 atoms, 32 k-points) on 16 vCPUs, summing to 9.0 min.", "r²SCAN single point (24 atoms, 160 k-points, spin-polarised): 3.2 min on 32 vCPUs (AMD EPYC).", "r²SCAN relaxation, 8 runs (spin-polarised): from 44 s (24 atoms, 144 k-points, 2 steps) to 6.9 min (24 atoms, 160 k-points, 12 steps) on 16 vCPUs (AMD EPYC), summing to 29 min.", "PBE0 single point, 5 runs (24 atoms, spin-polarised): from 15 min (36 k-points) to 28 min (32 k-points) on 16 vCPUs (AMD EPYC), summing to 92 min.", "PBEsol+U single point, 4 runs (24 atoms, 12 k-points, spin-polarised): 23 to 49 s each on 4 vCPUs (Intel Xeon), summing to 2.2 min.", "PBEsol+U search for the lowest filling of the orbitals, 2 runs (24 atoms, 12 k-points, spin-polarised, light settings): 2.4 to 7.2 min each on 4 vCPUs (Intel Xeon).", "PBE0 relaxation, 2 runs (24 atoms, 32 k-points, spin-polarised): 1.7 h (10 steps) and 2.3 h (11 steps) on 16 vCPUs (AMD EPYC).", "r²SCAN single point with band energies, 2 runs (24 atoms, 160 k-points, spin-polarised): 1.7 min (bands at 222 k-points) and 1.8 min (bands at 46 k-points) on 16 vCPUs (AMD EPYC).", "PBE0 single point with band energies (24 atoms, 36 k-points, bands at 5 k-points, spin-polarised): 17 min on 16 vCPUs (AMD EPYC).", "Together these used 107 vCPU-hours."]}}